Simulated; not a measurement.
{"step": "CHNH* → CNH* + H*", "face": "γ-TiAl(110)", "about": "Part of a network of reactions for the thermal atomic layer deposition of TiAl on itself. The slab was cut from the crystal at rev-vdW-DF2's lattice (a = 2.808, c = 4.064 Å), and is 8.4 Å thick, with its lowest 57% of atoms held and Al outermost. Its indices are those of the usual four-atom cell, whose a is √2 times that one. In rev-vdW-DF2 it had the lowest surface energy, by only 1 to 3%, of 8 endings of 5 low-index faces that aren't polar, each in its smallest cell, at chemical potentials midway between those of the film's equilibria with its two neighbouring solids. In rev-vdW-DF2's tests of this slab with Cl, CO and an adatom, a finer k-mesh than the energies' moved an energy of adsorption by up to 0.02 eV (1.3%), a wider cell (where the site was the same) by 0.02 eV (1.4%), and more held layers by 0.09 eV (6.0%), where the percentages are of those energies' mean size. The film is taken to be this form of the crystal, though it may grow in another, or be amorphous. The clean slab has no moment in rev-vdW-DF2, but r²SCAN+rVV10 has a magnetic state that is 5 meV an atom lower, which isn't used.", "method": "Plane-wave PAW DFT in our DFT code. rev-vdW-DF2 made the structures and vibrations, from starts that learned potentials proposed, and r²SCAN+rVV10, optB88-vdW and RPBE are single points on those structures. optB88-vdW is close kin to rev-vdW-DF2, so their agreement shows little, and RPBE has no dispersion, so it binds large fragments too weakly. A star marks what is adsorbed. Each fragment is alone in its cell on a clean face, where a film that grows is crowded and rough. Energies are electronic, with no zero-point energy unless they say so. The slab is Al48Ti36, with its lowest 48 atoms held, in a cell of 1.37 nm² by 25 Å, with a dipole correction. Its k-mesh is 2×2 shifted for structures and 3×3 for energies, which are extrapolated from a Gaussian smearing of 0.2 eV. Each energy had a search for lower electronic states. rev-vdW-DF2's also tested for a magnet, and the other methods have spin only where it found one. Wavenumbers are with the slab held still, so by the reduced mass the stretch of a bond to one of its atoms is too low, by up to about half where that atom is much the lighter. Reactants and products are each at their lowest found, and apart, from runs that aren't among those timed here. Atoms count as bonded within 1.22 times the sum of their covalent radii plus 0.1 Å, and hollows of different stacking aren't told apart.", "search": "The learned potential PET-MAD began 18 scans and 40 guesses with the bonds half made, and refined the lowest, which it also tried at 24 other places. Another learned potential climbed from 32 copies of the lowest tops. DFT tried 1 of the lowest paths, and a lower one may exist. Moves between sites and conformers are taken to be faster than the step. One calculator jumped between all these structures, which is the likely cause of any warning on its trajectory's energy.", "known_errors": ["Against 15 barriers of small molecules on Ru, Rh, Ir and NiAl, derived from measurements (three are those of functionals that match molecular beams, one of them RPBE), the mean absolute error was 0.41 eV (46% of the mean size) in rev-vdW-DF2, 0.50 (55%) in r²SCAN+rVV10, 0.35 (39%) in optB88-vdW and 0.16 (18%) in RPBE. On average rev-vdW-DF2 put the 7 from the gas 0.56 eV (77%) too low, the 5 splittings on the surface 0.29 eV (31%) too low and the 3 recombinations 0.28 eV (22%) too high. In rev-vdW-DF2, 29 differences between them of over 0.2 eV (0.87 on average) were 58% off, and 86% had the right sign. So rev-vdW-DF2 missed our pass mark (0.2 eV and 25%, with differences under 50% off and 85% right in sign). RPBE met it. Trends between faces are barely tested. No measured case had a halogen, a precursor or a large ligand, or was on Mo or a silicide.", "A random 162 steps were searched again on PET-MAD alone, about three times as hard and from another seed. In rev-vdW-DF2 its top was over 0.1 eV lower (about 14% of a typical barrier) in 24, and that much higher in 11. Only 10 of the lower ones were converged saddles that lead to the products, and those were at most 0.5 eV lower.", "As a test of the program alone, VASP made r²SCAN+rVV10 single points on the same structures for 1099 steps of smaller fragments without spin. Its barriers differed from our DFT code's by a mean 0.004 eV (0.6% of their mean size), and by at most 0.03."], "outcome": "The top is a saddle that was converged on DFT's forces, with a negative curvature along its mode. DFT relaxations from its two sides gave the structures before and after it. Those could stop at 0.05 eV/Å, so either may be a shelf and no true minimum.", "top_above_the_reactants_eV": {"rev-vdW-DF2": 0.28, "r²SCAN+rVV10": 0.28, "optB88-vdW": 0.29, "RPBE": 0.29, "range": "0.01 eV, 4% of their mean size (0.01 eV without RPBE)"}, "reaction_energy_eV": {"rev-vdW-DF2": -0.34, "r²SCAN+rVV10": -0.39, "optB88-vdW": -0.34, "RPBE": -0.32, "range": "0.07 eV, 20% of their mean size (0.05 eV without RPBE)", "signs": "agree"}, "rates": {"about": "By transition-state theory, at kT/h over the highest in free energy of the top and the two sides, with no tunnelling, diffusion or count of equivalent paths. Where two fragments meet, a constant is per site, and is to be multiplied by both coverages. The adsorbate's atoms vibrate harmonically on a rigid slab, with imaginary modes and those under 50 cm⁻¹ raised to that, which understates the entropy of what is loosely bound.", "°C": [200, 300, 400], "forward": {"rev-vdW-DF2_zero_point_change_to_the_top_eV": -0.13, "rev-vdW-DF2_prefactor_over_the_top_at_300_°C_per_s": "1.1e+13", "log10_rate_constant_per_s": {"rev-vdW-DF2": [11.4, 11.7, 12.0], "r²SCAN+rVV10": [11.3, 11.7, 11.9], "optB88-vdW": [11.2, 11.6, 11.9], "RPBE": [11.2, 11.6, 11.9], "range": [0.2, 0.1, 0.1], "range_without_RPBE": [0.2, 0.1, 0.1]}}, "backward": {"rev-vdW-DF2_zero_point_change_to_the_top_eV": -0.03, "rev-vdW-DF2_prefactor_over_the_top_at_300_°C_per_s": "8.1e+12", "log10_rate_constant_per_s": {"rev-vdW-DF2": [6.6, 7.8, 8.6], "r²SCAN+rVV10": [6.0, 7.3, 8.1], "optB88-vdW": [6.4, 7.6, 8.4], "RPBE": [6.7, 7.8, 8.6], "range": [0.7, 0.5, 0.5], "range_without_RPBE": [0.6, 0.5, 0.5]}}}, "in_rev-vdW-DF2": {"apart": {"CHNH*": "C to 1 Al and 2 Ti; H to 1 Ti; N to 1 Al and 1 Ti", "CNH*": "C to 2 Al and 2 Ti; N to 1 Al and 1 Ti", "H*": "H to 1 Al and 2 Ti"}, "along_the_path": {"before": {"eV_against_the_top_on_the_structures_mesh": -0.29, "parting_C1–H2_Å": 1.16, "bonded": "C to 1 Al and 2 Ti; H to 1 Ti; N to 1 Al and 1 Ti"}, "top": {"eV_against_the_top_on_the_structures_mesh": 0.0, "parting_C1–H2_Å": 1.61, "bonded": "C to 1 Al and 2 Ti; H to 1 Al and 1 Ti; N to 1 Al and 1 Ti"}, "after": {"eV_against_the_top_on_the_structures_mesh": -0.63, "parting_C1–H2_Å": 2.67, "bonded": "C to 2 Al and 2 Ti; H to 1 Al and 2 Ti; N to 1 Al and 1 Ti"}}, "at_the_top": {"bonds_to_the_slab_Å": {"C1–Al(s)": [2.04], "C1–Ti(s)": [2.05, 2.18], "H2–Ti(s)": [1.81], "H2–Al(s)": [1.96], "N3–Al(s)": [1.92], "N3–Ti(s)": [2.38]}, "own_bonds_Å": {"C1–N3": 1.37, "N3–H4": 1.02}, "bader_charge_e": -2.32, "bader_charges_e": {"C1": -0.76, "H2": -0.45, "N3": -1.47, "H4": 0.37}, "work_function_eV": {"clean": 4.29, "with_it": 4.03}, "d_band_centre_of_the_bonded_atoms_when_clean_eV": 1.13, "largest_move_of_a_slab_atom_Å": 0.53, "wavenumbers_cm-1": "795i 230 337 411 490 535 651 674 1195 1221 1468 3352", "structure_Å": "C1 0.00 0.00 0.33; H2 -0.71 -1.45 0.40; N3 -0.93 0.77 0.98; H4 -0.63 1.33 1.78; Ti(s) -0.16 -1.22 -1.31; Ti(s) -0.25 1.59 -1.15; Al(s) 2.02 0.19 0.13; Al(s) -2.27 -2.55 -0.02; Al(s) -2.65 0.32 0.27"}}, "run_times": ["a search for a fragment's poses with the learned potential PET-MAD (88 atoms): 203 s on 16 vCPUs (Intel Xeon).", "a search for a step's saddles with the learned potential PET-MAD (88 atoms): 484 s on 16 vCPUs (AMD EPYC).", "rev-vdW-DF2 search for a saddle and its ends in our DFT code, with the learned potential PET-MAD choosing the steps (88 atoms): 298 s on 16 vCPUs (AMD EPYC).", "rev-vdW-DF2 relaxation of a slab in our DFT code (84 atoms): 24 s on 16 vCPUs (AMD EPYC).", "rev-vdW-DF2 single point on a slab in our DFT code, with a search for lower electronic states, 3 runs (84 to 88 atoms): 22 to 260 s each on 16 vCPUs (AMD EPYC).", "r²SCAN+rVV10 single point on a slab in our DFT code, with a search for lower electronic states, 2 runs (84 to 88 atoms): 85 to 500 s each on 16 vCPUs (AMD EPYC, Intel Xeon).", "optB88-vdW single point on a slab in our DFT code, with a search for lower electronic states, 2 runs (84 to 88 atoms): 35 to 48 s each on 16 vCPUs (AMD EPYC).", "RPBE single point on a slab in our DFT code, with a search for lower electronic states, 2 runs (84 to 88 atoms): 26 to 38 s each on 16 vCPUs (AMD EPYC).", "searches for saddles and their ends with a learned potential, and not DFT (88 atoms): 20 s on one shared H100.", "rev-vdW-DF2 force constants of an adsorbate by finite differences in our DFT code (88 atoms): 361 s on 16 vCPUs (AMD EPYC)."]}